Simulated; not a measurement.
{"formula": "Ti2NbCu2Zn2", "space_group": "C2/m", "property": "magnetic ground state among collinear orders", "method": {"name": "r²SCAN", "program": "dft", "known_error": "On metals with no moment on V to Ni or in an f shell in our tests, it told rightly whether a magnet has a net moment or is an antiferromagnet in 4 of 7, gave moments to 7 of 18 that have no magnetic order, and made weak magnets' moments several times too large. Its competing phases and elements may have used any of our builds. Put on one zero, their energies agreed within 0.13 meV per atom in nine of ten, but about one magnetic run in fifty ended in another state."}, "notes": ["The moments are spins alone, and a site's is that within a sphere whose radius is about 0.4 of its atom's shortest bond.", "r²SCAN can give a metal moments that are too large, or that the real one lacks, and can choose the wrong order."], "caution": "Some of these results are doubtful; see the notes after them.", "structure": {"cell": {"a": 8.948, "b": 4.087, "c": 5.576, "beta": 92.47}, "sites": [["Ti", "4i", 0.4056, 0, 0.2874], ["Nb", "2a", 0, 0, 0], ["Cu", "4i", 0.131, 0, 0.4387], ["Zn", "4i", 0.2973, 0, 0.8209]], "relaxed_in": "r²SCAN", "starting_structure": "a calculated one from the Alexandria database"}, "values": {"magnetic_order": "antiferromagnetic", "kind_of_order_is_decided_in_this_method": true, "net_moment_μB_per_formula_unit": 0.0, "site_moments_μB": {"Ti": [0.64, -0.64], "Cu": [0.03, -0.03]}, "list_of_orders": [{"order": "the ground state's order (spins opposed in none of the Ti–Ti pairs at 2.85 Å, all at 3.75 Å, none at 4.08 Å and all at 4.21 Å)", "energy_meV_per_magnetic_atom": -16.2}, {"order": "spins opposed in none of the Ti–Ti pairs at 2.85 Å, all at 3.75 Å, none at 4.08 Å and none at 4.21 Å", "energy_meV_per_magnetic_atom": -12.1}, {"order": "spins opposed in none of the Ti–Ti pairs at 2.85 Å, none at 3.75 Å, all at 4.08 Å and half at 4.21 Å", "energy_meV_per_magnetic_atom": -2.9}, {"order": "parallel spins (0.4 μB on Ti)", "energy_meV_per_magnetic_atom": 0}, {"order": "spins opposed in all of the Ti–Ti pairs at 2.85 Å, all at 3.75 Å, none at 4.08 Å and none at 4.21 Å (0.2 μB on Ti)", "energy_meV_per_magnetic_atom": 31}]}, "ground_state": {"method": "r²SCAN", "program": "dft", "energy_above_hull_meV_per_atom": 77}, "notes_on_the_results": {"notes": ["By their coarse meshes of k-points, the list's energies can be several meV off.", "Spins are parallel out to 2.85 Å, and opposed in all of the Ti–Ti pairs at 3.69 Å and in none at 4.09 Å.", "This is the lowest state found from 13 collinear starts. The list's distances and energies, per Ti, are from rougher runs with fewer k-points, on the structure relaxed from parallel spins. With the two compared states relaxed and with the full k-points, this state lies 19.5 meV per Ti below parallel spins. The list leaves out further states, from +3.7 up."]}}